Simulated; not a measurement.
{"solid": "Al3Sc", "about": "A candidate conductor for atomic layer deposition. It was relaxed from a database's structure, with no shaking. No other forms were searched, so this needn't be the lowest or the usual one.", "method": "Plane-wave PAW DFT, with no Hubbard U or spin–orbit coupling. rev-vdW-DF2 made the structures, and the other functionals are single points on those. Each energy had a search for lower electronic states, and is extrapolated to no smearing. optB88-vdW is close kin to rev-vdW-DF2, so their agreement shows little, and RPBE has no dispersion, which leaves layered and molecular crystals strained or unbound. Every functional's thermal terms come from rev-vdW-DF2's harmonic phonons (by phonopy), at a fixed volume, with no electronic, magnetic or configurational entropy. Melting, sublimation and other changes of phase are ignored.", "lab_check": "Against 26 measured enthalpies of formation of silicides and aluminides, the mean absolute error was 0.032 eV an atom (5.9% of the mean size) in rev-vdW-DF2, 0.046 (8.6%) in r²SCAN+rVV10, 0.049 (9.1%) in optB88-vdW and 0.026 (4.8%) in RPBE. In rev-vdW-DF2, 226 differences between them of over 0.1 eV an atom (0.29 on average) were 15% off, and 100% had the right sign. So rev-vdW-DF2 met our pass mark (0.07 eV an atom and 15%, with differences under 50% off and 85% right in sign). Other solids weren't checked.", "formation_in_eV_an_atom": {"from": "solid Al and solid Sc", "static_energy": {"rev-vdW-DF2": -0.48, "r²SCAN+rVV10": -0.496, "optB88-vdW": -0.487, "RPBE": -0.44}, "agreement_on_that": "The methods agree on the sign, and range over 0.06 eV an atom, or 12% of their mean.", "enthalpy_at_298_K": {"rev-vdW-DF2": -0.477, "r²SCAN+rVV10": -0.493, "optB88-vdW": -0.484, "RPBE": -0.437}, "free_energy_at_200_°C": {"rev-vdW-DF2": -0.45, "r²SCAN+rVV10": -0.467, "optB88-vdW": -0.458, "RPBE": -0.411}, "free_energy_at_300_°C": {"rev-vdW-DF2": -0.445, "r²SCAN+rVV10": -0.461, "optB88-vdW": -0.452, "RPBE": -0.405}, "free_energy_at_400_°C": {"rev-vdW-DF2": -0.439, "r²SCAN+rVV10": -0.455, "optB88-vdW": -0.446, "RPBE": -0.399}}, "in_rev-vdW-DF2": {"space_group": "Pm-3m (221)", "volume_in_Å³_an_atom": 17.16, "shortest_distances_in_Å": {"Al–Al": 2.895, "Al–Sc": 2.895}, "structure": {"cell": {"a_Å": 4.094, "b_Å": 4.094, "c_Å": 4.094, "alpha": 90.0, "beta": 90.0, "gamma": 90.0}, "fractional_positions": "Sc 0.0000 0.0000 0.0000; Al 0.5000 0.0000 0.5000; Al 0.0000 0.5000 0.5000; Al 0.5000 0.5000 0.0000"}, "phonons": {"atoms_in_the_supercell": 64, "highest_in_cm⁻¹_with_no_LO–TO_splitting": 332, "zero_point_energy_in_eV_an_atom": 0.044, "entropy_at_298_K_in_J/K_a_mole_of_formula_units": 96.1}}, "relaxed_in_each_other_functional": {"r²SCAN+rVV10": {"volume_changes_by_percent": -1.0}, "optB88-vdW": {"volume_changes_by_percent": 0.6}, "RPBE": {"volume_changes_by_percent": 3.2}}, "doubts": ["Some of these results are doubtful; see the notes after them."], "notes_on_the_results": {"doubts": ["r²SCAN+rVV10's value counts from a magnetic state of Sc, which has no moment in rev-vdW-DF2."]}, "run_times": ["rev-vdW-DF2 relaxation of a crystal (4 atoms): 5 s on 16 vCPUs (AMD EPYC).", "rev-vdW-DF2 single point, with a search for lower electronic states (4 atoms): 9 s on 16 vCPUs (AMD EPYC).", "r²SCAN+rVV10 single point, with a search for lower electronic states (4 atoms): 10 s on 16 vCPUs (AMD EPYC).", "optB88-vdW single point, with a search for lower electronic states (4 atoms): 8 s on 16 vCPUs (AMD EPYC).", "RPBE single point, with a search for lower electronic states (4 atoms): 6 s on 16 vCPUs (AMD EPYC).", "rev-vdW-DF2 forces for phonopy's finite displacements, in the DFT code (64 atoms): 103 s on 16 vCPUs (AMD EPYC).", "r²SCAN+rVV10 relaxation of a crystal (4 atoms): 5 s on 16 vCPUs (AMD EPYC).", "optB88-vdW relaxation of a crystal (4 atoms): 5 s on 16 vCPUs (AMD EPYC).", "RPBE relaxation of a crystal (4 atoms): 4 s on 16 vCPUs (AMD EPYC)."]}